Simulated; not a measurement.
{"formula": "K6PuBr8", "space_group": "R-3", "property": "effective masses", "method": {"name": "r²SCAN+rVV10 without spin–orbit coupling or phonons, as the bare bands' conductivity masses, averaged over each edge's carriers at 300 K", "program": "The DFT code and BoltzTraP2 26.3.1"}, "notes": ["A carrier's mass is the harmonic mean over directions.", "The distance to the next band is the least at one k-point, among the states within 0.1 eV of the edge.", "A density-of-states mass is that of one band with both spins which would hold as many carriers.", "The moments are held in their order, which a real crystal may have lost at 300 K. Another order, even of nearly the same energy, can halve or double a heavy mass.", "Values are capped at 50 mₑ. A heavier mass is only rough, and the interpolation's noise can make it far too light.", "In reality an actinide's 5f bands are much changed by spin–orbit coupling and by correlation, which are left out, so the figures for any edge that is made of them are only a rough guide.", "Coordinates of k are in the reciprocal axes of the conventional cell.", "The remaining notes are on the crystal's structure and ground state.", "A partly filled 5f shell has several states in r²SCAN, and a calculation can end in one that is up to 0.1 eV per atom above the lowest, with another gap and another ranking of the magnetic orders. In our tests, r²SCAN put plutonium's dihalides, Pu₂Cl₅ and Pu₂Br₅ 50 to 150 meV per atom below mixtures of the metal and the trihalide. That is doubtful, since a study of the phase diagram of Pu and PuCl₃ found no lower chloride (Los Alamos report LADC-5728).", "r²SCAN puts the filled 5f levels of plutonium too high and the empty ones too low, so the real gap may be much wider than r²SCAN's, as it was by 1.5 to 2 eV in our tests of three dioxides.", "With spin–orbit coupling a gap in r²SCAN+rVV10 is usually too narrow, so it needn't be nearer the real one than the gap without.", "r²SCAN+rVV10 can choose the wrong magnetic order, or give one to a crystal that really has none."], "caution": "Some of these results are doubtful; see the notes after them.", "structure": {"cell": {"a": 9.647, "c": 19.312}, "sites": [["K", "18f", 0.0142, 0.4022, 0.9211], ["Pu", "3a", 0, 0, 0], ["Br", "6c", 0, 0, 0.3386], ["Br", "18f", 0.0091, 0.2606, 0.088]], "relaxed_in": "r²SCAN+rVV10", "starting_structure": "a calculated one from the Alexandria database"}, "values": {"electron_mass_mₑ": 0.38, "electron_masses_by_direction_mₑ": {"in the ab plane": 0.38, "along c": 0.39}, "electron_density_of_states_mass_mₑ": 0.23, "effective_density_of_conduction_states_at_300_K_per_cm3": 2.8e+18, "conduction_bottom_at": "Γ", "distance_to_the_next_conduction_band_of_its_spin_eV": 0.43, "distance_to_the_conduction_bottom_of_the_other_spin_eV": 0.12, "hole_mass_mₑ": "over 50", "hole_masses_by_direction_mₑ": {"in the ab plane": "over 50", "along c": "over 50"}, "hole_density_of_states_mass_mₑ": 26, "effective_density_of_valence_states_at_300_K_per_cm3": 3.2e+21, "valence_top_at": "zone-boundary point k = (0.5, 0, 0.5)", "distance_to_the_next_valence_band_of_its_spin_eV": 0.0, "distance_to_the_valence_top_of_the_other_spin_eV": "over 3"}, "ground_state": {"method": "r²SCAN+rVV10", "program": "dft", "energy_above_hull_meV_per_atom": 43, "magnetic_order": "ferromagnetic", "kind_of_order_is_decided_in_this_method": false}, "notes_on_the_results": {"notes": ["Spin–orbit coupling, which is left out, takes much of r²SCAN+rVV10's gap, so the real masses may be far from these, and even several times lighter.", "The valence band comes within 0.02 eV of its top at Γ too.", "Holes, whose edge lies at the zone-boundary point k = (0.5, 0, 0.5): 1100 mₑ in the ab plane and 1400 along c, with a harmonic mean of 1200. Their band comes within 0.02 eV of that edge at Γ, where the gap counts as direct. Their density-of-states mass, that of one band with both spins which would hold as many carriers as all their valleys do, is 25.5 mₑ. At the edge's own wavevector, the next band of its spin lies 0.01 eV lower. Among the states within 0.1 eV of the edge, that vertical distance falls to zero. The other spin's edge lies about 4.41 eV lower.", "The gap of these bands, 0.25 eV, is well under HSE06's, 1.51, so their edges may be other states than the real ones, or have other shapes.", "The remaining notes are on the crystal's structure and ground state.", "The ground state's moments on plutonium are the spins alone, without the orbital moments that spin–orbit coupling brings. The real moments on plutonium, and their order, may be quite different, or they may vanish.", "The magnetic order is undecided, since the lowest states are too close to rank with confidence. The spins lie 8.5 Å or more apart and hardly couple, so they would be paramagnetic at all but the lowest temperatures.", "The gap depends on the order: in r²SCAN+rVV10 and on the same k-points, another state, with opposed spins and no net moment, has a gap that is 0.06 eV wider."], "on_the_method": {"known_error": "We have no test on magnets or on bands as narrow as its holes', whose masses depend strongly on the functional, and whose real carriers often hop as small polarons."}}, "run_times": {"this_property": ["r²SCAN+rVV10 single point with band energies, 6 runs (15 atoms, 80 k-points, spin-polarised): from 57 s (bands at 3 k-points) to 2.7 min (bands at 320 k-points) on 16 vCPUs (Intel Xeon), summing to 8.9 min.", "BoltzTraP2, band interpolation and Boltzmann transport (15 atoms, 5 bands, 137 irreducible k-points): 11 s on 4 vCPUs (AMD EPYC).", "Together these used 2.4 vCPU-hours."]}}